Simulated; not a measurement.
{"formula": "Rb2Cu2NiCl6", "space_group": "P-1", "property": "Bader charges", "method": {"name": "r²SCAN+U+rVV10 (U = 2.4 eV on Ni), with Bader's analysis of the density", "program": "our DFT code", "known_error": "In our tests on over 100 crystals, our DFT code's and VASP's mean charges of an element differed by 0.01 e in the median, and by about 0.3 e at most, in perchlorates, where our DFT code's match a calculation with all the electrons."}, "notes": ["A Bader charge is not an oxidation state: in a salt it's usually smaller, and in an alloy it also counts how the atoms share the space.", "Our own script averages the atoms' charges, and gives any maximum of the density on a bond between two like atoms of a non-metal or metalloid to those atoms.", "The remaining notes are on the crystal's structure and ground state.", "r²SCAN binds monovalent Cu in halides too weakly against divalent Cu and the metal, by 0.3 to 0.5 eV for each Cu atom in our tests against measurement. So it makes the real CuCl, CuBr and CuI unstable, and halides with less Cu too stable.", "In our tests on five chlorides and bromides, the gap in r²SCAN with a U was up to 1.5 eV too narrow.", "r²SCAN+U+rVV10 can choose the wrong magnetic order, or give one to a crystal that really has none."], "structure": {"cell": {"a": 6.341, "b": 6.892, "c": 7.055, "alpha": 61.15, "beta": 78.83, "gamma": 86.3}, "sites": [["Rb", "2i", 0.2393, 0.3576, 0.2901], ["Cu", "2i", 0.484, 0.1117, 0.7943], ["Ni", "1a", 0, 0, 0], ["Cl", "2i", 0.1701, 0.8483, 0.315], ["Cl", "2i", 0.2264, 0.3398, 0.8236], ["Cl", "2i", 0.2721, 0.8466, 0.8145]], "relaxed_in": "r²SCAN+U+rVV10 (U = 2.4 eV on Ni)", "starting_structure": "a calculated one from the Alexandria database"}, "values": {"mean_charges_e": {"Rb": 0.87, "Cu": 0.57, "Ni": 1.16, "Cl": -0.67}, "mean_basin_volumes_Å3": {"Rb": 27.4, "Cu": 15.3, "Ni": 10.2, "Cl": 28.2}}, "ground_state": {"method": "r²SCAN+U+rVV10", "program": "our DFT code", "energy_above_hull_meV_per_atom": 37, "magnetic_order": "antiferromagnetic"}, "notes_on_the_results": {"notes": ["The remaining notes are on the crystal's structure and ground state.", "The crystal's relaxation began in space group C2/m with 11 atoms in the primitive cell, and didn't keep that symmetry."]}, "run_times": {"this_property": ["Our DFT code, r²SCAN+U+rVV10 single point with Bader charges (22 atoms, 90 k-points, spin-polarised): 2.2 min on 16 vCPUs (Intel Xeon)."]}}